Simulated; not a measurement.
{"subject": "Segregation of Si to the coincidence interface of Ir(111) with N-terminated wurtzite AlN(000-1)", "series": ["Guests at the coincidence interface of Ir(111) with N-terminated wurtzite AlN(000-1), in which the guest changes", "Si at the interfaces of Ir (fcc), in which the other material or the faces that meet changes"], "method": "Plane-wave PAW r²SCAN, at a cutoff of 570 eV, with no spin–orbit coupling, zero-point energy or entropy. The periodic cell has 141 sites and one guest for every 0.77 nm² of the interface, 9.4 Å from its images. Its size is fixed, and its second interface, whose atoms are held, is 13.2 Å away across the Ir. The learned potential PET-MAD proposed forms at the interface from 48 starts. r²SCAN relaxed 6 of those forms, mostly the likeliest to be lowest. The perfect crystal, in a cell of 108 sites, was searched likewise. The starts had the guest both on sites and in holes, and an atom that it replaces goes to the perfect crystal. A guest beside a vacancy wasn't tried, and a large one may lie lower there. Nor was it tried on the sites of the AlN or inside that, where it may lie lower. Relaxations ran to 0.015 eV/Å, looser than the program's default, on 6 k-points with a Gaussian smearing of 0.25 eV. Each energy is a single point on 31 k-points, at a smearing of 0.15 eV, with a search for lower electronic states, extrapolated to no smearing. In those the program solves a few k-points and interpolates to the rest, which isn't its default, and the search's trials take a coarser mesh. The other cells' meshes are about as dense. The other methods are such single points on r²SCAN's lowest structures, scaled to their own volume of Ir: PBEsol (480 eV, lengths × 0.9959) and RPBE (480 eV, lengths × 1.011). Neighbours are an element's atoms up to 1.25 times as far as its nearest. A segregation energy is a form's energy less that of the guest's lowest form in the perfect crystal, so a negative one means that the interface binds it. Whether the guest would dissolve or precipitate isn't tested.", "known_errors": "In our tests on 6 cases at interfaces, twice the area moved the lowest segregation energy by 0.04 eV on average (8% of the mean size, and at most 0.11 eV), and the change in the work of separation by 0.07 eV on average (8% of the mean size, and at most 0.18 eV). Harder searches on other potentials found a form over 0.05 eV lower, in the bulk or at the interface, in none of 20 random cases, and on the faces in 4 of 20. None of those tests had a compound wire or SiO2. ", "lab_check": "Too few measurements could be compared to pass or fail our segregation energies at interfaces. Against the only one, a loosely measured enthalpy at Al's interface with Al₂O₃, r²SCAN bound the guest too weakly, by 57% of the measured size.", "clean_interface": {"method": "r²SCAN", "surface_cells_of_wire_and_partner": [4, 3], "angle_between_their_shortest_lattice_vectors_deg": 30.0, "wire_strain_percent": 0, "partner_principal_strains_percent": [1.0, 1.0], "wire_thickness_A": 13.2, "partner_thickness_A": 10.2, "wire_atoms_in_a_full_layer": 12, "wire_atoms_added_at_the_interface": -3, "wires_outer_layers": [{"atoms": 9, "spacing_from_the_partners_first_layer_A": 2.0}], "pairs_across_the_interface": {"Ir-Al": {"shortest_A": 3.0, "within_3.14_A": {"pairs_per_nm2": 23.4, "mean_A": 3.01}}, "Ir-N": {"shortest_A": 2.09, "within_2.54_A": {"pairs_per_nm2": 11.7, "mean_A": 2.09}}}, "work_of_separation_J_m2": 4.18, "parted_face": "The faces keep the interface's own arrangement or number of atoms, so they aren't both perfect.", "work_of_adhesion_against_a_perfect_face_J_m2": 3.05, "work_of_parting_one_layer_within_the_wire_J_m2": 5.05, "found_by": "learned potentials' searches over translations and the number of the wire's atoms, with the lowest forms relaxed in r²SCAN. The orientation and termination were chosen, and the interface was kept sharp."}, "in_the_perfect_crystal": [{"form": "in place of Ir", "r²SCAN": {"site_without_the_guest": {"neighbours": "12 Ir at a mean 2.72 Å", "Voronoi_volume_A3": 14.2}, "guest_to_neighbours_A": {"Ir": [2.7, 2.7, 2.7, 2.7, 2.7, 2.7, 2.7, 2.7, 2.7, 2.7, 2.7, 2.7]}, "guest_Voronoi_volume_A3": 13.9, "largest_move_of_the_host_A": 0.02, "guest_Bader_charge_e": 1.0}}], "at_the_interface": [{"form": "in place of Ir, 1.0 Å from the plane (the roomiest site)", "such_places_per_nm2": 11.72, "r²SCAN": {"site_without_the_guest": {"neighbours": "1 N at a mean 2.09 Å and 7 Ir at a mean 2.71 Å", "Voronoi_volume_A3": 15.9}, "guest_to_neighbours_A": {"N": [1.83], "Ir": [2.41, 2.59, 2.61, 2.85, 2.89, 2.91, 2.95]}, "guest_Voronoi_volume_A3": 15.1, "largest_move_of_the_host_A": 0.15, "guest_Bader_charge_e": 1.5, "segregation_energy_eV": -1.16}}, {"form": "interstitial, 1.4 Å from the plane", "such_places_per_nm2": 3.91, "r²SCAN": {"nearest_site_of_the_clean_cell_A": 2.36, "guest_to_neighbours_A": {"Ir": [2.41, 2.41, 2.41, 2.44, 2.45, 2.45], "Al": [2.95], "N": [3.08, 3.08, 3.08]}, "guest_Voronoi_volume_A3": 13.5, "largest_move_of_the_host_A": 0.13, "guest_Bader_charge_e": 1.62, "segregation_energy_eV": -1.15}}, {"form": "near a site of Ir, whose atom it has pushed into a hole, 1.3 Å from the plane", "such_places_per_nm2": 11.72, "r²SCAN": {"site_without_the_guest": {"neighbours": "1 N at a mean 2.09 Å and 7 Ir at a mean 2.71 Å", "Voronoi_volume_A3": 15.9}, "guest_off_that_site_A": 0.69, "guest_to_neighbours_A": {"Ir": [2.34, 2.38, 2.39, 2.4, 2.49, 2.7], "N": [2.79, 3.1, 3.11]}, "guest_Voronoi_volume_A3": 14.3, "largest_move_of_the_host_but_for_the_pushed_atom_A": 0.23, "guest_Bader_charge_e": 1.63, "segregation_energy_eV": -0.71}}, {"form": "in place of Ir, 3.1 Å from the plane", "such_places_per_nm2": 11.72, "r²SCAN": {"site_without_the_guest": {"neighbours": "11 Ir at a mean 2.71 Å", "Voronoi_volume_A3": 15.0}, "guest_to_neighbours_A": {"Ir": [2.4, 2.58, 2.58, 2.6, 2.64, 2.72, 2.73, 2.79, 2.82, 2.85, 2.87]}, "guest_Voronoi_volume_A3": 14.4, "largest_move_of_the_host_A": 0.2, "guest_Bader_charge_e": 1.2, "segregation_energy_eV": -0.49}}, {"form": "on a site of Ir, whose atom it has pushed into a hole, 1.0 Å from the plane", "such_places_per_nm2": 11.72, "r²SCAN": {"site_without_the_guest": {"neighbours": "1 N at a mean 2.09 Å and 7 Ir at a mean 2.71 Å", "Voronoi_volume_A3": 15.9}, "guest_to_neighbours_A": {"N": [1.83], "Ir": [2.47, 2.61, 2.61, 2.75, 2.83, 2.9, 3.08]}, "guest_Voronoi_volume_A3": 15.2, "largest_move_of_the_host_but_for_the_pushed_atom_A": 0.18, "guest_Bader_charge_e": 1.4, "segregation_energy_eV": -0.36}}, {"form": "in place of Ir, 3.1 Å from the plane (the tightest site)", "such_places_per_nm2": 3.91, "r²SCAN": {"site_without_the_guest": {"neighbours": "12 Ir at a mean 2.71 Å", "Voronoi_volume_A3": 14.0}, "guest_to_neighbours_A": {"Ir": [2.51, 2.51, 2.51, 2.64, 2.64, 2.64, 2.78, 2.78, 2.78, 2.86, 2.86, 2.86]}, "guest_Voronoi_volume_A3": 13.7, "largest_move_of_the_host_A": 0.06, "guest_Bader_charge_e": 1.15, "segregation_energy_eV": -0.03}}], "lowest_form": {"segregation_energy_eV": {"r²SCAN": -1.16, "RPBE": -1.11}, "agreement": "The methods agree on the sign. In r²SCAN and RPBE the interface binds the guest. They span 0.05 eV, or 4% of the largest."}, "cohesion": {"method": "The cell is parted between its two materials by 13 Å of vacuum, with a dipole correction, and relaxed. The change in the work of separation is the guest's energy on the faces less that in its lowest form at the interface (Rice and Wang's measure), so a positive one strengthens it and a negative one embrittles it. This is ideal brittle parting, with no plasticity, and it matters only as far as the guest gathers there. r²SCAN relaxed 6 of the potential's forms on the faces. Some places that would also draw an added Ir atom out of the perfect crystal aren't counted for an added guest. The two materials stay joined at the cell's second interface.", "lab_check": "This sort missed its lab check, of the sign of a guest's effect on adhesion. With the guest in the lowest form that counted on either face, r²SCAN (in some cases r²SCAN+rVV10) had the right sign in 12 of 13 cases where it lowers a measured adhesion, and in 6 of 11 where it raises one (3 of 11 before we found values on oxides' faces unsound, and stopped counting them). With the guest kept on the wire's face those were 9 of 13 and 9 of 11. Most of the measurements are loose, and a bare face can be far more reactive than a real one.", "doubts": ["Some of these results are doubtful; see the notes after them."], "with_the_guest_on_the_face_of_the_wire": {"form": "in place of Ir, in the outermost plane of the face of Ir", "r²SCAN": {"site_without_the_guest": {"neighbours": "7 Ir at a mean 2.68 Å"}, "guest_to_neighbours_A": {"Ir": [2.42, 2.51, 2.56, 2.6, 2.6, 2.86]}, "largest_move_of_the_host_A": 0.19, "guest_Bader_charge_e": 0.83, "change_in_work_function_eV": -0.04, "segregation_energy_eV": -1.61}, "change_in_work_of_separation_eV_per_guest": {"r²SCAN": -0.46, "RPBE": -0.36}, "at_this_coverage": {"r²SCAN": {"J_m2": -0.1, "percent_of_the_clean_work": -2.3}}, "agreement": "The methods agree on the sign. In r²SCAN and RPBE it lowers the work of this parting, which isn't the easiest. They span 0.10 eV, or 22% of the largest."}, "with_the_guest_on_the_face_of_the_other_material": {"form": "added, 0.7 Å beyond the outermost plane of the face of AlN", "r²SCAN": {"guest_to_neighbours_A": {"N": [1.7, 1.71, 1.71]}, "largest_move_of_the_host_A": 0.35, "guest_Bader_charge_e": 2.81, "change_in_work_function_eV": -0.03, "segregation_energy_eV": -2.73}, "change_in_work_of_separation_eV_per_guest": {"r²SCAN": -1.57, "RPBE": -1.89}, "at_this_coverage": {"r²SCAN": {"J_m2": -0.33, "percent_of_the_clean_work": -7.8}}, "agreement": "The methods agree on the sign. In r²SCAN and RPBE it lowers the work of separation of the interface. They span 0.32 eV, or 17% of the largest."}, "notes_on_the_results": {"doubts": ["In r²SCAN, PBEsol and RPBE, on the faces, the cell without the guest is magnetic, and the guest can change its moments.", "So its faces are metastable, and the value of a guest that disturbs them is unsure by up to about 1.0 eV."]}}, "structure": {"about": "The lowest form at the interface, relaxed in r²SCAN, in Å, from the guest outwards. The interface is normal to z.", "cell": [[8.156, 4.709, 0.0], [-8.156, 4.709, 0.0], [0.0, 0.0, 23.453]], "atoms": "Si 0.00 0.00 0.00; N 0.52 -0.17 1.75; Ir 1.00 0.58 -2.12; Ir -1.80 1.86 -0.11; Ir 0.86 2.46 -0.10; Al -0.35 1.41 2.44; Ir -0.37 -1.74 -2.22; Ir 0.87 -2.76 -0.11; Ir -1.82 -2.26 -0.11; Ir -1.74 0.57 -2.31; Al -0.35 -1.74 2.44; N -2.14 1.41 1.91; Al 2.38 -0.17 2.32; N -2.13 -1.76 1.89; N 0.58 2.95 1.91; Ir 2.32 -1.75 -2.22; Ir -0.40 2.95 -2.24; N 0.57 -3.28 1.89; Al -3.07 -0.18 2.35; N 3.29 1.43 1.89; Ir 3.62 1.97 -0.11; N 3.30 -1.77 1.89; Ir -3.10 -1.75 -2.25; Ir 3.61 -2.33 -0.10; Ir 3.71 0.57 -2.23; Ir 2.36 2.95 -2.21; Al 2.37 2.97 2.47; N -0.34 1.39 4.33; Ir 1.00 -0.95 -4.44; N -0.34 -1.73 4.33; Ir -0.36 1.39 -4.47; Al 2.37 -3.32 2.43; N 2.36 -0.17 4.25; Ir -1.72 -0.96 -4.48; Al 0.57 -0.17 4.91; Ir -4.42 0.62 -2.24; Ir 2.36 1.39 -4.47; N -4.91 -0.18 1.90; N -3.07 -0.18 4.28; Ir 5.33 -0.18 -0.10; Al -2.16 1.38 4.90; Ir -5.53 -0.17 -0.10; Ir -0.36 -3.31 -4.45; Ir -3.08 1.39 -4.47; Al -2.17 -1.74 4.89; Al 0.55 2.97 4.90; N 2.37 2.96 4.35; Ir 5.07 -1.76 -2.21; Al 5.10 1.40 2.43; Ir 3.71 -0.95 -4.46; Ir 1.00 3.74 -4.46; Al 5.10 -1.75 2.45; Al 0.56 -3.32 4.89; N 2.37 -3.31 4.33; Ir 2.35 -3.32 -4.46; Al 3.28 1.39 4.89; Al 3.27 -1.74 4.89; N 5.96 -0.18 1.88; Ir -4.44 -0.96 -4.47; Ir -0.37 -0.17 -6.67; N 5.09 1.40 4.33; N 0.56 -0.17 6.80; Ir 6.46 0.62 -2.23; Ir 5.08 1.39 -4.45; Al -4.88 -0.17 4.90; N 5.09 -1.75 4.34; Ir 1.00 2.16 -6.68; Ir 2.36 -0.18 -6.70; Ir 1.01 -2.52 -6.67; Ir -1.71 2.19 -6.68; N -2.16 1.39 6.80; N -2.17 -1.75 6.79; Ir -1.72 -2.55 -6.68; Ir -3.08 -0.18 -6.71; N 0.54 2.96 6.80; Ir -7.16 0.56 -2.23; Al -0.35 1.39 7.40; Al -0.35 -1.75 7.36; N 0.56 -3.32 6.79; N 3.28 1.39 6.79; N 3.26 -1.75 6.79; Al 6.00 -0.17 4.90; Al 2.37 -0.18 7.38; Ir 6.44 -0.96 -4.46; Ir 3.72 2.18 -6.67; Al -3.07 -0.18 7.37; Ir 3.72 -2.55 -6.66; Al 7.81 -0.17 2.34; Al 2.37 2.96 7.36; N -4.88 -0.17 6.80; Ir 5.06 -0.17 -6.67; Al 2.37 -3.31 7.40; Ir -5.81 -0.17 -6.67; N 7.80 -0.17 4.28; Ir 0.99 0.60 -8.90; N 5.99 -0.17 6.80; Ir -0.36 -1.75 -8.89; Al 5.09 1.39 7.40; Ir -1.72 0.62 -8.90; Al 5.08 -1.75 7.36; Ir 2.37 -1.75 -8.90; Ir -0.35 2.96 -8.90; N -0.36 -1.75 9.25; N -0.36 1.39 9.34; N 2.36 -0.18 9.26; Ir -3.07 -1.76 -8.89; Ir 2.36 2.96 -8.89; Ir 3.72 0.62 -8.90; N -3.07 -0.18 9.26; Ir 1.00 -4.09 -8.90; Al 0.57 -0.21 9.90; Ir -4.45 0.60 -8.90; N 2.36 2.96 9.25; N 2.36 -3.32 9.34; Al -2.20 1.39 9.90; Al -2.15 -1.72 9.90; Ir 7.80 -0.17 -6.69; Al 0.57 2.99 9.90; Ir 5.08 -1.75 -8.88; Al 0.52 -3.32 9.90; Al 3.24 1.39 9.90; Al 3.29 -1.72 9.90; N 5.08 -1.75 9.25; N 5.08 1.39 9.34; Al 7.80 -0.17 7.37; Ir 6.43 0.60 -8.90; Al -4.87 -0.21 9.90; Ir 0.99 -0.95 -11.10; Ir -0.36 1.39 -11.11; Ir -1.72 -0.98 -11.10; Ir 2.38 1.40 -11.10; Al 6.00 -0.21 9.90; Ir -0.34 -3.31 -11.10; Ir -3.06 1.40 -11.10; Ir 3.72 -0.98 -11.10; Ir 1.00 3.73 -11.10; Ir 2.36 -3.32 -11.11; Ir -4.45 -0.95 -11.10; N 7.80 -0.18 9.26; Ir 5.08 1.39 -11.11; Ir 6.43 -0.95 -11.10"}, "notes_on_the_results": {"doubts": ["In PBEsol, at the interface, there's no value. Another form or spin state lies over 0.05 eV below r²SCAN's lowest there, in that method."]}, "run_times": ["relaxations with the learned potential PET-MAD, which propose the guest's sites, 3 runs (108 to 141 atoms): 82 to 295 s each on 16 vCPUs (AMD EPYC, Intel Xeon).", "r²SCAN relaxation, 11 runs (108 to 142 atoms): 135 to 1,023 s each on 8 vCPUs (AMD EPYC, AMD EPYC 9755, Intel Xeon).", "r²SCAN single point, with a search for lower electronic states, in the DFT code, 9 runs (108 to 142 atoms): 302 to 1,042 s each on 16 vCPUs (AMD EPYC, Intel Xeon).", "PBEsol stresses of the perfect crystal, for its lattice, in the DFT code (1 atoms): 5 s on 16 vCPUs (AMD EPYC).", "PBEsol single point, with a search for lower electronic states, in the DFT code, 3 runs (108 to 141 atoms): 21 to 81 s each on one H200.", "RPBE stresses of the perfect crystal, for its lattice, in the DFT code (1 atoms): 5 s on 16 vCPUs (AMD EPYC).", "RPBE single point, with a search for lower electronic states, in the DFT code, 3 runs (108 to 141 atoms): 22 to 77 s each on one H200.", "PBEsol single point, with a search for lower electronic states, in the DFT code, 2 runs (141 atoms): 329 to 446 s each on 16 vCPUs (AMD EPYC 9755, Intel Xeon).", "RPBE single point, with a search for lower electronic states, in the DFT code, 2 runs (141 atoms): 339 s each on 16 vCPUs (AMD EPYC).", "r²SCAN relaxation, 8 runs (141 to 142 atoms): 915 to 4,010 s each on 16 vCPUs (AMD EPYC, Intel Xeon, Intel Xeon 6975P-C).", "r²SCAN single point, with a search for lower electronic states, in the DFT code (141 atoms): 128 s on one H200.", "r²SCAN single point, with a search for lower electronic states, in the DFT code, 3 runs (141 to 142 atoms): 72 to 151 s each on one H100.", "PBEsol single point, with a search for lower electronic states, in the DFT code, 3 runs (141 to 142 atoms): 44 to 92 s each on one H100.", "RPBE single point, with a search for lower electronic states, in the DFT code, 3 runs (141 to 142 atoms): 55 to 98 s each on one H100."]}